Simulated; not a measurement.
{"formula": "MgGeO3", "space_group": "C2/c", "property": "core-level binding energy in X-ray photoemission", "of": {"line": "Mg 2p3/2"}, "method": {"name": "HSE06 without the valence electrons' spin–orbit coupling, with a core electron taken out of one atom in a supercell of 60 atoms, and the valence electrons relaxed (ΔSCF)", "program": "dft", "known_error": "In our tests without moments, this calculation in HSE06 missed 25 measured lines of B to Ti by 0.45 eV on average, mostly on the low side."}, "notes": ["The hole leaves the supercell charged. The DFT code adds 0.75 eV for its periodic images, with the electrons' permittivity of 3.1 to 3.2 that it gives in r²SCAN.", "Counted from the valence band's top, an energy tells as much of that top as of the atom's charge, and a spectrum that is counted from the Fermi level would lie higher.", "The sites of Mg are numbered as the structure lists them, and a value without a site is the mean over its atoms.", "The energies are the calculation's own, with no measured line to set their scale. In the supercell, the DFT code's search for a lower state of the electrons was off. Satellites, vibrations and surfaces are left out.", "The remaining notes are on the crystal's structure and ground state.", "The gap in r²SCAN is typically 20 to 30% too narrow, by our tests."], "structure": {"cell": {"a": 9.603, "b": 8.932, "c": 5.162, "beta": 100.84}, "sites": [["Mg", "4e", 0, 0.0925, 0.25], ["Mg", "4e", 0, 0.7304, 0.25], ["Ge", "8f", 0.1997, 0.4052, 0.29], ["O", "8f", 0.116, 0.0904, 0.6309], ["O", "8f", 0.1172, 0.2566, 0.1182], ["O", "8f", 0.1389, 0.4302, 0.5982]], "relaxed_in": "r²SCAN", "starting_structure": "a measured one from the Crystallography Open Database"}, "values": {"binding_energy_from_the_valence_band_top_eV": 47.03, "binding_energy_from_the_valence_band_top_by_site_eV": {"Mg1": 46.82, "Mg2": 47.24}, "counted_from": "the valence band's top"}, "ground_state": {"method": "r²SCAN", "program": "dft", "energy_above_hull_meV_per_atom": 0, "magnetic_order": "none"}, "notes_on_the_results": {"notes": ["The same calculation in plain r²SCAN gives a mean of 49.19 eV. Part of that difference is the core's own, and alike in all of the element's crystals."]}, "run_times": {"this_property": ["HSE06 single point (20 atoms, 27 k-points): 35 s on 16 vCPUs (AMD EPYC).", "r²SCAN DFPT permittivity and Born charges with their ground state (20 atoms, 48 k-points, 96-point k-mesh for the field's response in a reduced basis): 1.8 min on 16 vCPUs (Intel Xeon).", "pydefect, image-charge correction: 2 s on 4 vCPUs (AMD EPYC).", "HSE06 ΔSCF core-level binding energy from a ground state and a spin-polarised core-hole run, 2 runs (60 atoms, 9 k-points): 7.8 to 8.0 min each on 16 vCPUs (AMD EPYC).", "r²SCAN single point (20 atoms, 27 k-points): 3 s on 4 vCPUs (AMD EPYC).", "r²SCAN ΔSCF core-level binding energy from a ground state and a spin-polarised core-hole run, 2 runs (60 atoms, 9 k-points): 29 s each on 16 vCPUs (AMD EPYC).", "Together these used 5.1 vCPU-hours."]}}